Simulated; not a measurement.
{"formula": "La2Pd3Al", "space_group": "P6_3/mmc", "property": "relaxed structure and formation energy", "method": {"name": "r²SCAN", "program": "dft", "known_error": "On alloys and other crystals with few anions or none in our tests, it missed measured formation enthalpies by 0.05 eV per atom and volumes by 1.5% on average. Its competing phases and elements may have used any of our builds. Put on one zero, their energies agreed within 0.13 meV per atom in nine of ten, but about one magnetic run in fifty ended in another state."}, "notes": ["A learned potential took the relaxation's first steps, and DFT finished it. No distortion of lower symmetry was looked for, except any that an order of spins or orbitals brings, so the crystal may be unstable against one.", "The hull is built from a list of measured and predicted phases of these elements, in the same method. Most of those were relaxed by a learned potential and then loosely by DFT, which in a few left the potential's cell as it was.", "In our tests the cohesive energies of 22 transition metals missed by 0.4 eV per atom on average, and a compound carries its elements' errors in proportion.", "The states at the Fermi level are averaged over about 0.1 eV.", "The formation energy is relative to double hcp La, fcc Pd (ferromagnetic in r²SCAN, unlike the real metal; the moments lower that metal by about 10 meV per Pd atom) and fcc Al.", "Our list of phases has no other structure of this formula, so none was compared."], "structure": {"cell": {"a": 5.751, "c": 8.462}, "sites": [["La", "4f", "1/3", "2/3", 0.0616], ["Pd", "6h", 0.8342, 0.6684, 0.25], ["Al", "2a", 0, 0, 0]], "relaxed_in": "r²SCAN", "before_relaxation": {"source": "a calculated one from the Alexandria database", "space_group": "P6_3/mmc", "cell": {"a": 5.759, "c": 8.545}, "sites": [["La", "4f", "1/3", "2/3", 0.0614], ["Pd", "6h", 0.834, 0.668, 0.25], ["Al", "2a", 0, 0, 0]]}}, "values": {"formation_energy_eV_per_atom": -0.831, "energy_above_hull_meV_per_atom": 54, "cohesive_energy_eV_per_atom": 4.79, "band_gap_eV": 0.0, "states_at_fermi_level_per_eV_per_atom": 0.88, "unenhanced_sommerfeld_coefficient_mJ_per_K2_per_mol_of_atoms": 2.08, "density_g_per_cm3": 8.55, "volume_Å3_per_atom": 20.2, "magnetic_order": "none", "dimensions_of_bonding": 3, "is_polar": false, "nearest_neighbours_Å": {"Pd–Al": 2.68, "La–Pd": 3.12}, "neighbours": {"La": "9 Pd (3 at 3.12 and 6 at 3.29 Å), 4 La (1 at 3.19 and 3 at 3.48 Å) and 3 Al at 3.36 Å", "Pd": "2 Al at 2.68 Å, 4 Pd (2 at 2.86 and 2 at 2.89 Å) and 6 La (2 at 3.12 and 4 at 3.29 Å) [icosahedron]", "Al": "6 Pd at 2.68 Å and 6 La at 3.36 Å [icosahedron]"}, "lowest_mixture_of_other_formulas": [{"formula": "LaPd2Al", "space_group": "Pnma", "share_of_atoms": 0.667, "formation_energy_eV_per_atom": -0.905, "structure_is_by_analogy": true}, {"formula": "LaPd", "space_group": "Cmcm", "share_of_atoms": 0.333, "formation_energy_eV_per_atom": -0.844, "structure_is_from": "the Materials Project"}], "energy_above_that_mixture_meV_per_atom": 54}, "notes_on_the_results": {"notes": ["The relaxed crystal is itself among the listed phases, one from Alexandria.", "No lower state came from starting with parallel or opposed spins."]}, "run_times": {"relaxation_and_ground_state": ["The learned potential PET-MAD, first guess at the structure, which DFT may not use (12 atoms): 10 s on 4 vCPUs (Intel Xeon).", "r²SCAN single point, 12 runs (12 atoms): from 9 s (180 k-points, light settings) to 32 s (180 k-points, spin-polarised, light settings) on 4 vCPUs (AMD EPYC), summing to 4.0 min.", "r²SCAN single point, 5 runs (spin-polarised, light settings): from 14 s (12 atoms, 180 k-points) to 28 s (24 atoms, 90 k-points) on 16 vCPUs (AMD EPYC), summing to 2.0 min.", "r²SCAN relaxation (12 atoms, 245 k-points, 5 steps): 12 s on 16 vCPUs (AMD EPYC).", "r²SCAN single point with band energies (12 atoms, 245 k-points, bands at 95 k-points): 13 s on 16 vCPUs (AMD EPYC).", "Together these used 55 vCPU-minutes."]}}